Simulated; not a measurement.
{"formula": "NaBaBO3", "space_group": "C2/m", "property": "Seebeck coefficient against doping and temperature", "of": {"carriers": "electrons"}, "method": {"name": "Boltzmann equation at a constant relaxation time, on HSE06's bands with spin–orbit coupling, as our own script fitted them to its levels and r²SCAN's", "program": "The DFT code and BoltzTraP2 26.3.1", "known_error": "In our only tests with gaps over 1 eV in r²SCAN, on three oxides and TiCoSb, whose gaps reach 2.2 eV, it fell short of all 14 measured coefficients, typically by a third."}, "notes": ["BoltzTraP2 interpolated the bands from 192 k-points that symmetry leaves distinct, and misses further points near the edges by about 1 meV.", "Each mass is that of one parabolic band with as many electrons and the same conductivity or Seebeck coefficient.", "The values without an axis are for grains of all orientations side by side. In so low a symmetry the axes are the conductivity's principal ones, which are found anew at each doping and temperature.", "While one sign of carrier conducts, the coefficient depends on how the relaxation time changes with energy, and not on its length. The second set of values has scattering in proportion to the density of states, which in doped crystals missed measurements by more, nearly always falling short, and sometimes had the wrong sign.", "The highest power factor is sought among the dopings of 10¹⁷ to 10²¹ per cm³ that give the coefficient the carriers' own sign, and leave the Fermi level within 0.5 eV of the gap.", "Doping only moves the Fermi level in the static crystal's bands, which is crude at 10²¹ per cm³. Phonon drag and polarons are left out, and whether the crystal can be so doped or so heated isn't calculated.", "The remaining notes are on the crystal's structure and ground state.", "The gap in r²SCAN is typically 20 to 30% too narrow, by our tests."], "caution": "Some of these results are doubtful; see the notes after them.", "values": {"net_doping_per_cm3": [1e+18, 1e+19, 1e+20, 1e+21], "seebeck_coefficient_microvolt_per_K": {"300 K": [-424, -232, -79, null], "600 K": [-515, -318, -140, null], "900 K": [-568, -371, -184, -53]}, "seebeck_coefficient_with_scattering_by_density_of_states_microvolt_per_K": {"300 K": [-373, -186, -50, null], "600 K": [-463, -268, -98, null], "900 K": [-514, -317, -134, -6]}, "seebeck_coefficient_by_axis_microvolt_per_K": {"best conducting": {"300 K": [-424, -232, -80, null], "600 K": [-515, -319, -140, null], "900 K": [-568, -370, -183, -49]}, "second": {"300 K": [-424, -232, -80, null], "600 K": [-516, -320, -142, null], "900 K": [-572, -374, -188, -61]}, "third": {"300 K": [-422, -230, -78, null], "600 K": [-512, -316, -138, null], "900 K": [-566, -369, -182, -53]}}, "conductivity_over_relaxation_time_1e18_per_ohm_m_s": {"300 K": [0.051, 0.51, 4.8, null], "600 K": [0.049, 0.49, 4.7, null], "900 K": [0.046, 0.46, 4.5, 32]}, "conductivity_over_relaxation_time_by_axis_1e18_per_ohm_m_s": {"best conducting": {"300 K": [0.082, 0.81, 7.8, null], "600 K": [0.078, 0.78, 7.5, null], "900 K": [0.074, 0.74, 7.1, 50]}, "second": {"300 K": [0.039, 0.39, 3.7, null], "600 K": [0.037, 0.37, 3.6, null], "900 K": [0.036, 0.36, 3.5, 28]}, "third": {"300 K": [0.033, 0.33, 3.0, null], "600 K": [0.031, 0.31, 2.9, null], "900 K": [0.029, 0.29, 2.8, 20]}}, "fermi_level_above_the_conduction_band_bottom_eV": {"300 K": [-0.06, 0.0, 0.13, null], "600 K": [-0.18, -0.06, 0.11, null], "900 K": [-0.32, -0.14, 0.08, 0.49]}, "conductivity_mass_in_electron_masses": {"300 K": [0.55, 0.55, 0.58, null], "600 K": [0.58, 0.58, 0.6, null], "900 K": [0.61, 0.61, 0.63, 0.87]}, "seebeck_mass_in_electron_masses": {"300 K": [0.58, 0.58, 0.59, null], "600 K": [0.59, 0.59, 0.6, null], "900 K": [0.6, 0.6, 0.6, 0.6]}, "highest_power_factor_over_relaxation_time_1e10_W_per_m_K2_s": {"300 K": 3.4, "600 K": 9.2, "900 K": 16}, "doping_at_that_power_factor_per_cm3": {"300 K": 4e+19, "600 K": 1e+20, "900 K": 2e+20}, "seebeck_coefficient_at_that_power_factor_microvolt_per_K": {"300 K": -130, "600 K": -138, "900 K": -144}, "gap_of_these_bands_eV": 5.53}, "structure": {"cell": {"a": 9.569, "b": 5.561, "c": 6.155, "beta": 99.03}, "sites": [["Na", "2a", 0, 0, 0], ["Na", "2c", 0, 0, 0.5], ["Ba", "4i", 0.3336, 0, 0.2571], ["B", "4i", 0.332, 0, 0.7485], ["O", "4i", 0.2016, 0, 0.8198], ["O", "8j", 0.1024, 0.2857, 0.2896]], "relaxed_in": "r²SCAN", "starting_structure": "a measured one from the Crystallography Open Database"}, "ground_state": {"method": "r²SCAN", "program": "dft", "energy_above_hull_meV_per_atom": 0, "magnetic_order": "none"}, "notes_on_the_results": {"notes": ["The bands are r²SCAN's, corrected by a fit to HSE06's own levels at 47 k-points. Near the edges the fit misses a point that is left out of it by about 2 meV, on average.", "The bands have a gap of 5.53 eV, against a gap of 4.48 eV in r²SCAN with spin–orbit coupling.", "Within 0.3 eV of their bottom, the conduction bands have minima at Γ (one valley).", "A null Seebeck coefficient at one doping is where the Fermi level would lie over 0.5 eV beyond the gap, which wasn't calculated."]}, "run_times": {"this_property": ["r²SCAN+SOC single point with band energies, 6 runs (12 atoms, 48 k-points): from 6 s (bands at 16 k-points) to 23 s (bands at 52 k-points) on 16 vCPUs, summing to 76 s.", "Gaussian-process model of a hybrid's correction to the bands, 3 runs: 1 to 2 s each on 4 vCPUs (AMD EPYC), summing to 5 s.", "HSE06+SOC single point with band energies, 2 runs (12 atoms, 36 k-points, light settings): 90 s (bands at 15 k-points) and 1.7 min (bands at 19 k-points) on 16 vCPUs (Intel Xeon).", "BoltzTraP2, band interpolation and Boltzmann transport (12 atoms, 9 bands, 192 irreducible k-points): 6 s on 4 vCPUs (AMD EPYC).", "BoltzTraP2, band interpolation and search for valleys (12 atoms, 9 bands, 192 irreducible k-points): 3 s on 4 vCPUs (AMD EPYC).", "Together these used 72 vCPU-minutes."]}}